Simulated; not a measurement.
{"formula": "BeS", "space_group": "F-43m", "property": "relaxed structure and ground state", "method": {"name": "LAK", "program": "VASP 6.6.1", "in_general": "The crystal is relaxed with density functional theory in VASP, a plane-wave PAW code, using LAK, a meta-GGA functional, with spin. DFT starts from a learned potential's guess (PET-MAD or PET-OMat) where that lies near the starting structure, and from the starting structure too where the guess goes far. A few collinear magnetic orders are tried wherever a moment survives, and the relaxation keeps the starting symmetry unless such an order lowers it. All this is at 0 K, for perfectly ordered crystals, without zero-point energy, spin–orbit coupling, a Hubbard U or long-range dispersion forces. VASP gives the energies, forces and stresses, and our own optimiser moves the atoms and the cell, with the stress corrected for the finite cutoff."}, "values": {"volume_Å3_per_atom": 14.65, "density_g_per_cm3": 2.33, "formation_energy_eV_per_atom": -1.193, "band_gap_eV": 4.12, "least_direct_gap_eV": 6.53, "magnetic_order": "none"}, "structure": {"cell": {"a": 4.894}, "sites": [["Be", "4a", 0, 0, 0], ["S", "4c", 0.25, 0.25, 0.25]], "relaxed_in": "LAK", "starting_structure": "a measured one from the Crystallography Open Database", "before_relaxation": {"space_group": "F-43m", "cell": {"a": 4.85}, "sites": [["Be", "4a", 0, 0, 0], ["S", "4c", 0.25, 0.25, 0.25]]}}, "measured": ["Measured at an unlisted temperature: a = 4.850 Å (Wyckoff, Crystal Structures, volume 1, 1963; COD 9008836). That cell is probably in the old kX units, and so may be 0.2% too short. The relaxed volume is 2.8% larger."], "notes_on_the_results": {"notes": ["Relaxed BeS: space group F-43m, 2 atoms in the primitive cell, 14.65 Å³ per atom, 2.33 g/cm³", "Neighbours: Be has 4 S at 2.12 Å [BeS₄ tetrahedron]. S has 4 Be at 2.12 Å. The shortest Be–Be distance is 3.46 Å.", "Formation energy: −1.193 eV per atom, from hcp Be (space group P6_3/mmc) and orthorhombic S₈ (space group Fddd).", "Magnetism: no moments survive from a start with parallel spins.", "Band gap (LAK): 4.12 eV, indirect, from Γ to X. The least direct gap is 6.53 eV, at Γ."]}, "run_times": {"this_calculation": ["VASP, LAK single point, 2 runs (2 atoms): 8 s (6×6×6 k-mesh, spin-polarised, light settings) and 8 s (9×9×9 k-mesh) on 4 vCPUs (AMD EPYC).", "The learned potential PET-OMat, finite-difference Hessian to precondition DFT's relaxation (2 atoms): 7 s on 4 vCPUs (Intel Xeon).", "VASP, LAK relaxation (2 atoms, 6×6×6 k-mesh, 3 steps): 17 s on 4 vCPUs (AMD EPYC).", "VASP, LAK single point with band energies (2 atoms, 7×7×7 k-mesh, bands at 79 k-points): 22 s on 4 vCPUs (AMD EPYC).", "Together these used 4.1 vCPU-minutes."]}}